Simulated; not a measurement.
{"formula": "FeCr2IrO8", "space_group": "Cmmm", "property": "orbital make-up of the electronic states", "method": {"name": "r²SCAN+U (U = 2.5 eV on Fe and 1 eV on Cr), with Löwdin's projections of the states", "program": "our DFT code", "known_error": "In our tests on eleven compounds of Cr to Ni, VASP's U, which acts on other orbitals than our DFT code's, gave the d states 1 to 9 points more of the valence edge, in one made the lowest empty state another band's, and moved the d states' centre up by up to 0.4 eV and the anion's p down by up to 0.6 in the five where those were compared, while another choice of orbitals often changes a share by 10 to 60% of itself."}, "notes": ["Our DFT code projects the states on free atoms' orbitals, made orthogonal by Löwdin's method, and our own script averages over energy, so counts and shares are approximate.", "A shell's centre is the mean energy of the middle 80% of its filled states, over all its element's atoms, and its marks are the means around their 10% and 90% points. Its count includes its share of the bonds, so a formally empty shell has one too.", "What a shell has below the lowest energy that is counted, as in the 2s bands of N, O and F, is left out, so its count can be short.", "Energies are from the Fermi level, and states are counted down to −12 eV. A shell may have gaps between its marks, so its centre is a mean and needn't be a level. Weight in a distant band can pull a mark far out, and the centre too.", "The U lowers the filled states of the shell that it acts on and raises the empty ones, so these figures depend on its size.", "Densities of states are of both spins, and are converged to about 5%, except beside narrow peaks and in dips. Those at the Fermi level are averaged over about 0.1 eV, so beside a steep edge they take in its tail.", "The rest of the states lies in shells that aren't named, such as most elements' outer s, or in no orbital, as between the atoms. Most metals' empty p shells aren't projected on, so their neighbours' counts and shares take in part of that weight.", "These states are calculated without spin–orbit coupling, which would split Ir 5d.", "The remaining notes are on the crystal's structure and ground state.", "The magnetic orders were compared without spin–orbit coupling, which is strong on Ir, and can change which is lowest.", "r²SCAN+U can choose the wrong magnetic order, or give one to a crystal that really has none."], "caution": "The crystal's structure or ground state is in some doubt; see the notes after the results.", "values": {"filled_shells": {"Fe 3d": {"electrons_per_atom": 5.6, "centre_eV": -6.0, "lower_mark_eV": -7.6, "upper_mark_eV": -2.0}, "Cr 3d": {"electrons_per_atom": 4.0, "centre_eV": -3.06, "lower_mark_eV": -6.4, "upper_mark_eV": -0.6}, "Ir 5d": {"electrons_per_atom": 6.3, "centre_eV": -4.37, "lower_mark_eV": -7.4, "upper_mark_eV": -0.4}, "O 2p": {"electrons_per_atom": 4.9, "centre_eV": -3.88, "lower_mark_eV": -6.9, "upper_mark_eV": -1.2}}, "states_at_the_fermi_level_per_eV_per_atom": 0.43, "mean_states_per_eV_per_atom_in_ranges_from_the_fermi_level": {"−1.5 to 0 eV": 0.56, "−0.3 to 0 eV": 0.43, "0 to 0.3 eV": 0.4, "0 to 1.5 eV": 0.22}, "shares_at_the_fermi_level_percent": {"O 2p": 50, "Ir 5d": 25, "Cr 3d": 19, "Fe 3d": 3, "the rest": 3}, "states_at_the_fermi_level_per_eV_per_atom_of_its_element": {"Fe 3d": 0.16, "Cr 3d": 0.5, "Ir 5d": 1.32, "O 2p": 0.32}}, "structure": {"cell": {"a": 6.337, "b": 6.371, "c": 5.968}, "sites": [["Fe", "2a", 0, 0, 0], ["Cr", "4l", 0, 0.5, 0.2448], ["Ir", "2d", 0, 0, 0.5], ["O", "4g", 0.3093, 0, 0], ["O", "4h", 0.3037, 0, 0.5], ["O", "8n", 0, 0.2035, 0.2582]], "relaxed_in": "r²SCAN+U (U = 2.5 eV on Fe and 1 eV on Cr)", "starting_structure": "a calculated one from the Alexandria database"}, "ground_state": {"method": "r²SCAN+U", "program": "our DFT code", "energy_above_hull_meV_per_atom": 40, "magnetic_order": "ferrimagnetic"}, "notes_on_the_results": {"notes": ["Within 1.5 eV of the Fermi level the density of states, per eV and atom and averaged over about 0.1 eV, is highest (0.73) at −1.35 eV. Within 1.5 eV of the Fermi level it is lowest (0.001) at the upper end of that range.", "The remaining notes are on the crystal's structure and ground state.", "The electrons with a U may settle in several states, and this is the lowest that a search found in this cell.", "The crystal comes out as a metal with its U, which suits insulators: a U favours moments, and an order of charges or orbitals that would open a gap can be missed."]}, "run_times": {"this_property": ["Our DFT code, r²SCAN+U single point with density of states (12 atoms, 384 k-points, 2,475-point k-mesh for the density of states, spin-polarised): 45 s on 16 vCPUs (AMD EPYC)."]}}